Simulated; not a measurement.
{"formula": "BaMnSb2", "space_group": "I4/mmm", "property": "surface energy and work function", "of": {"face": "(1 0 1)", "termination": "half a plane of Sb, with Sb at 0.80 Å and Mn at 1.09 Å beneath it as cut"}, "method": {"name": "r²SCAN+rVV10 on a slab", "program": "dft", "known_error": "In our r²SCAN tests on four faces of Fe and Ni, work functions were 0.25 to 1.0 eV too low, and Fe's mean surface energy matched measurement; other magnets' are untested."}, "notes": ["The slab was started in the crystal's magnetic order, and no other was tried at the face.", "The surface stress is rough: in our test on one face of a metal, it went from 0.8 to 1.9 N/m with the mesh and the thickness.", "The moments are sizes, for each element's outermost atoms, however deep those lie. Each is within a sphere whose radius is about 0.4 of its atom's shortest bond, so a change in that bond at the face changes the value by that alone.", "The cut leaves half of one plane on each side, and a face that ends in a whole plane can have very different values.", "The cut breaks 10.8 Ba–Sb (3.56 to 3.59 Å), 3.6 Mn–Mn (3.15 Å), 3.6 Mn–Sb (2.76 Å) and 3.6 Sb–Sb (3.15 Å) bonds per nm², for the two new faces together.", "The slab is bare and stoichiometric. A learned potential (PET-OMat) chose its cut and starting positions, from which r²SCAN+rVV10 relaxed it, with its middle held. A reconstruction may have been missed, and no other thickness was tried.", "The values leave out spin–orbit coupling.", "The remaining notes are on the crystal's structure and ground state.", "A real form can lie above another if it is made at high pressure or temperature. DFT can also misrank two forms, as r²SCAN puts rutile above anatase, and hcp Co above bcc.", "r²SCAN+rVV10 can give a metal moments that are too large, or that the real one lacks, and can choose the wrong order."], "caution": "The crystal's structure or ground state is in some doubt; see the notes after the results.", "values": {"surface_energy_J_per_m2": 0.78, "work_function_eV": 3.99, "tensile_surface_stress_averaged_over_directions_N_per_m": 0.2, "outer_atoms_move_out_from_slab_middle_A": {"Sb": -0.05}, "moment_within_spheres_of_topmost_atoms_μB": {"Mn": 4.14}, "their_moment_within_spheres_in_the_crystal_μB": {"Mn": 4.16}}, "structure": {"cell": {"a": 4.45, "c": 24.532}, "sites": [["Ba", "4e", 0, 0, 0.1131], ["Mn", "4d", 0, 0.5, 0.25], ["Sb", "4c", 0, 0.5, 0], ["Sb", "4e", 0, 0, 0.3163]], "relaxed_in": "r²SCAN+rVV10", "starting_structure": "a calculated one from the Materials Project", "slab": {"atoms": 48, "thickness_A": 13.1, "surface_cell": {"a": 4.45, "b": 24.93, "gamma": 90.0}}}, "ground_state": {"method": "r²SCAN+rVV10", "program": "dft", "energy_above_hull_meV_per_atom": 10, "magnetic_order": "antiferromagnetic"}, "notes_on_the_results": {"notes": ["Another cut of this face gives 0.77 J/m², as the mean of its two sides.", "The remaining notes are on the crystal's structure and ground state.", "The crystal lies 10 meV per atom above another structure of this formula, one from our own calculations in space group Imm2.", "The ground state's bands, in r²SCAN+rVV10, touch or overlap only slightly, and that functional can close a real gap."]}, "run_times": {"this_property": ["The learned potential PET-OMat, first guess at the structure, which DFT may not use (16 atoms): 10 s on 4 vCPUs (Intel Xeon).", "The learned potential PET-OMat, screening and relaxations of candidate slabs, 3 runs (at most 96 atoms): from 45 s (1 face) to 5.2 min (12 faces) on 16 vCPUs (AMD EPYC), summing to 8.1 min.", "r²SCAN+rVV10 relaxation in a fixed cell, 5 runs (spin-polarised, cell with vacuum): from 80 s (16 atoms, 81 k-points, 5 steps) to 7.5 min (48 atoms, 18 k-points, 6 steps) on 16 vCPUs, summing to 26 min.", "r²SCAN+rVV10 relaxation in a fixed cell (64 atoms, 18 k-points, spin-polarised, cell with vacuum, 7 steps): 5.0 min on 32 vCPUs (AMD EPYC).", "r²SCAN+rVV10 single point, 10 runs (spin-polarised): from 27 s (16 atoms, 507 k-points) to 27 min (64 atoms, 26 k-points, cell with vacuum) on 16 vCPUs, summing to 54 min.", "Together these used 26 vCPU-hours.", "These runs were for 6 cuts of its faces together."]}}